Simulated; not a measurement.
{"series": "Loss of NEtMe from Ta(NEtMe)Z4 as a radical, in the gas", "what_changes": "the ligand Z, which stays", "about": "These values are gathered from the members' own records, and the series may have further members that aren't given here. A pair of members is compared in the methods that have both. The methods disagree on it if two put it in opposite orders, each by more than any stated margin, and it's otherwise too close to tell if one is within that margin. Signs are counted likewise. A percentage is null where the mean size is within the margin. Agreement between methods doesn't show that they're right.", "quantities": [{"quantity": "the reaction's enthalpy at 298 K, in kJ/mol", "methods_and_checks": ["Single points, in Gaussian bases, on PBE0-D3(BJ) structures, with shared vibrational and spin–orbit terms. CCSD(T) is in a triple-zeta basis, with MP2's correction to quadruple zeta. A member may never have been made. The check that follows covers only the members that are marked as within it. On 30 measured transition metals' bond enthalpies (nearly all to F, Cl or methyl, and none of them to Zr or Hf), ωB97M-V is off by a mean of 18 kJ/mol (4.8%), and passes the marks that were set beforehand."], "members": [{"member": "TaF4(NEtMe) (Z = F)", "ωB97M-V": 351.6, "PBE0-D3(BJ)": 344.3, "r²SCAN-D4": 341.6, "ωB97M(2)": 367.3, "CCSD(T)": 368.0}, {"member": "TaCl4(NEtMe) (Z = Cl)", "ωB97M-V": 298.3, "PBE0-D3(BJ)": 298.7, "r²SCAN-D4": 295.0, "ωB97M(2)": 322.4, "CCSD(T)": 320.4}, {"member": "Ta(NEtMe)5 (Z = NEtMe, ethylmethylamido)", "ωB97M-V": 272.9, "PBE0-D3(BJ)": 260.8, "r²SCAN-D4": 267.0, "ωB97M(2)": 295.8}], "agreement": {"margin": 4.0, "all methods": {"on_each_member's_sign": {"agree": 3, "disagree": 0}, "on_each_pair's_order": {"agree": 3, "disagree": 0}}, "PBE0-D3(BJ) against ωB97M-V": {"on_each_member's_sign": {"agree": 3, "disagree": 0}, "on_each_pair's_order": {"agree": 3, "disagree": 0}, "mean_difference": -6.33, "mean_absolute_difference_as_percent_of_the_mean_size": 2.1, "mean_absolute_difference_in_changes_between_members_as_percent_of_their_mean_size": 15.9}, "r²SCAN-D4 against ωB97M-V": {"on_each_member's_sign": {"agree": 3, "disagree": 0}, "on_each_pair's_order": {"agree": 3, "disagree": 0}, "mean_difference": -6.4, "mean_absolute_difference_as_percent_of_the_mean_size": 2.1, "mean_absolute_difference_in_changes_between_members_as_percent_of_their_mean_size": 8.5}, "ωB97M(2) against ωB97M-V": {"on_each_member's_sign": {"agree": 3, "disagree": 0}, "on_each_pair's_order": {"agree": 3, "disagree": 0}, "mean_difference": 20.9, "mean_absolute_difference_as_percent_of_the_mean_size": 6.8, "mean_absolute_difference_in_changes_between_members_as_percent_of_their_mean_size": 10.7}, "CCSD(T) against ωB97M-V": {"on_each_member's_sign": {"agree": 2, "disagree": 0}, "on_each_pair's_order": {"agree": 1, "disagree": 0}, "mean_difference": 19.2, "mean_absolute_difference_as_percent_of_the_mean_size": 5.9, "mean_absolute_difference_in_changes_between_members_as_percent_of_their_mean_size": 10.7}}}, {"quantity": "the length of the bond that breaks, in Å", "methods_and_checks": ["Relaxed in PBE0-D3(BJ), in the DFT code. On 33 measured gas-phase bond lengths, PBE0-D3(BJ) is off by a mean of 0.009 Å (0.5%), and passes the marks that were set beforehand."], "members": [{"member": "TaF4(NEtMe) (Z = F)", "PBE0-D3(BJ)": 1.919}, {"member": "TaCl4(NEtMe) (Z = Cl)", "PBE0-D3(BJ)": 1.899}, {"member": "Ta(NEtMe)5 (Z = NEtMe, ethylmethylamido)", "PBE0-D3(BJ)": 2.04}]}]}